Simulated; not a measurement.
{"formula": "Pd3CuIn2", "space_group": "P4/mmm", "property": "relaxed structure and formation energy", "method": {"name": "r²SCAN", "program": "dft", "known_error": "On alloys and other crystals with few anions or none in our tests, it missed measured formation enthalpies by 0.05 eV per atom and volumes by 1.5% on average. Its competing phases and elements may have used any of our builds. Put on one zero, their energies agreed within 0.13 meV per atom in nine of ten, but about one magnetic run in fifty ended in another state."}, "notes": ["A learned potential took the relaxation's first steps, and DFT finished it. No distortion of lower symmetry was looked for, except any that an order of spins or orbitals brings, so the crystal may be unstable against one.", "The hull is built from a list of measured and predicted phases of these elements, in the same method. Most of those were relaxed by a learned potential and then loosely by DFT, which in a few left the potential's cell as it was.", "In our tests the cohesive energies of 22 transition metals missed by 0.4 eV per atom on average, and a compound carries its elements' errors in proportion.", "The states at the Fermi level are averaged over about 0.1 eV.", "A label such as Pd1 counts that element's sites, in the structure's order.", "The formation energy is relative to fcc Pd (ferromagnetic in r²SCAN, unlike the real metal; the moments lower that metal by about 10 meV per Pd atom), fcc Cu and tetragonal In.", "Our list of phases has no other structure of this formula, so none was compared."], "structure": {"cell": {"a": 3.232, "c": 9.183}, "sites": [["Pd", "1a", 0, 0, 0], ["Pd", "2g", 0, 0, 0.3485], ["Cu", "1d", 0.5, 0.5, 0.5], ["In", "2h", 0.5, 0.5, 0.1813]], "relaxed_in": "r²SCAN", "before_relaxation": {"source": "a calculated one from the Alexandria database", "space_group": "P4/mmm", "cell": {"a": 3.246, "c": 9.434}, "sites": [["Pd", "1a", 0, 0, 0], ["Pd", "2g", 0, 0, 0.3488], ["Cu", "1d", 0.5, 0.5, 0.5], ["In", "2h", 0.5, 0.5, 0.1807]]}}, "values": {"formation_energy_eV_per_atom": -0.44, "energy_above_hull_meV_per_atom": 50, "cohesive_energy_eV_per_atom": 3.94, "band_gap_eV": 0.0, "states_at_fermi_level_per_eV_per_atom": 0.36, "unenhanced_sommerfeld_coefficient_mJ_per_K2_per_mol_of_atoms": 0.84, "density_g_per_cm3": 10.6, "volume_Å3_per_atom": 15.99, "magnetic_order": "none", "dimensions_of_bonding": 3, "is_polar": false, "nearest_neighbours_Å": {"Pd–Cu": 2.68, "Pd–In": 2.75}, "neighbours": {"Pd1": "8 In at 2.83 Å and 6 Pd (2 at 3.20 and 4 at 3.23 Å)", "Pd2": "4 Cu at 2.68 Å, 4 In at 2.75 Å and 6 Pd (1 at 2.78, 1 at 3.20 and 4 at 3.23 Å)", "Cu": "8 Pd at 2.68 Å and 2 In at 2.93 Å", "In": "8 Pd (4 at 2.75 and 4 at 2.83 Å), 1 Cu at 2.93 Å and 5 In (4 at 3.23 and 1 at 3.33 Å)"}, "shortest_distances_of_other_pairs_Å": {"Cu–Cu": 3.23}, "lowest_mixture_of_other_formulas": [{"formula": "Pd13In9", "space_group": "P-3m1", "share_of_atoms": 0.733, "formation_energy_eV_per_atom": -0.588, "structure_is_by_analogy": true}, {"formula": "Pd2CuIn", "space_group": "I4/mmm", "share_of_atoms": 0.133, "formation_energy_eV_per_atom": -0.442, "structure_is_from": "OQMD"}, {"formula": "Cu", "share_of_atoms": 0.133}], "energy_above_that_mixture_meV_per_atom": 50}, "notes_on_the_results": {"notes": ["No lower state came from starting with parallel spins."]}, "run_times": {"relaxation_and_ground_state": ["The learned potential PET-MAD, first guess at the structure, which DFT may not use (6 atoms): 9 s on 4 vCPUs (Intel Xeon).", "r²SCAN single point, 5 runs (6 atoms): from 7 s (324 k-points, light settings) to 14 s (968 k-points) on 4 vCPUs (Intel Xeon), summing to 52 s.", "r²SCAN relaxation (6 atoms, 384 k-points, 8 steps): 19 s on 4 vCPUs (Intel Xeon).", "r²SCAN relaxation (6 atoms, 968 k-points, 8 steps): 17 s on 16 vCPUs (Intel Xeon).", "r²SCAN single point with band energies (6 atoms, 432 k-points, bands at 211 k-points): 25 s on 4 vCPUs (Intel Xeon).", "Together these used 12 vCPU-minutes."]}}